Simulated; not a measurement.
{"material": "amorphous Si₂₉Ag₈S₆₃", "nominal_atomic_percent": {"Ag": 8.0, "S": 63.0, "Si": 29.0}, "how_its_cells_were_made": "The learned potential PET-MAD-S 1.6 cooled 6 melts of about 100 atoms (starting temperature 1700 to 2000 K) at 19 to 22 K/ps, under 1 GPa and with its pressure corrected to DFT's, to 45% of their starting temperature, and then to 300 K in a few ps. VASP, in r²SCAN+rVV10 without spin, then relaxed each glass's atoms and volume at 0 K. The melts were cooled under a load, which was chosen to bring six trial glasses near their measured densities. So fast a quench leaves more disorder than a real glass has, and the composition may really crystallise or unmix.", "cell": "Number 4 of 6. One cell's values scatter about the glass's.", "atoms_in_the_cell": {"Ag": 8, "S": 63, "Si": 29}, "structure": {"method": "A learned potential's quench, last relaxed in r²SCAN+rVV10 by our DFT code.", "cubic_cell_side_angstrom": 13.463, "positions_angstrom": {"Ag": [[0.82, 12.27, 4.75], [12.41, 11.4, 2.7], [6.03, 2.92, 7.7], [11.8, 4.03, 4.99], [5.31, 12.35, 10.82], [5.84, 1.76, 11.33], [8.3, 2.86, 9.56], [12.38, 8.52, 5.23]], "S": [[5.59, 3.24, 13.39], [0.97, 7.2, 1.76], [7.21, 6.42, 0.16], [1.75, 3.99, 3.35], [6.97, 0.12, 1.38], [3.89, 12.18, 1.19], [4.2, 5.79, 1.59], [4.46, 5.98, 8.37], [7.07, 4.95, 10.57], [12.26, 3.25, 0.41], [13.05, 6.09, 4.99], [10.89, 1.33, 7.99], [8.83, 12.58, 4.17], [7.45, 11.28, 11.99], [5.11, 9.22, 9.68], [0.84, 9.96, 3.97], [9.92, 6.88, 5.59], [4.86, 4.19, 5.09], [4.31, 2.89, 9.6], [2.81, 12.01, 11.31], [5.85, 11.86, 7.89], [12.6, 13.03, 0.91], [1.21, 10.37, 0.57], [0.26, 5.11, 11.22], [10.8, 9.87, 3.89], [9.63, 11.4, 1.27], [8.78, 3.19, 13.22], [1.09, 7.43, 7.97], [0.17, 1.58, 11.3], [7.45, 0.5, 9.97], [12.01, 5.04, 8.02], [8.67, 10.11, 6.67], [4.44, 1.12, 6.38], [13.09, 8.88, 7.69], [10.17, 0.24, 12.14], [2.97, 6.75, 4.63], [1.84, 4.25, 6.97], [4.77, 8.8, 6.46], [10.63, 6.13, 12.96], [11.62, 8.76, 9.17], [1.48, 9.09, 10.78], [11.63, 11.97, 6.29], [0.42, 2.29, 9.36], [0.49, 0.91, 5.92], [2.44, 11.04, 7.85], [7.62, 7.24, 7.98], [5.25, 11.85, 4.31], [7.06, 7.67, 4.38], [9.05, 4.93, 2.77], [3.84, 5.83, 11.66], [2.25, 3.15, 0.12], [4.06, 1.47, 2.88], [11.51, 10.31, 12.23], [8.37, 3.67, 7.13], [6.75, 10.03, 1.63], [3.85, 9.06, 2.78], [10.73, 3.43, 10.59], [13.21, 12.0, 9.51], [10.72, 1.89, 4.83], [4.35, 9.21, 12.83], [7.16, 1.94, 4.17], [9.6, 8.01, 2.02], [9.77, 11.55, 9.4]], "Si": [[5.81, 12.97, 6.06], [7.19, 4.54, 12.69], [11.94, 0.65, 6.21], [9.38, 1.92, 6.62], [2.76, 4.7, 5.1], [9.16, 6.21, 1.04], [5.58, 7.77, 8.15], [8.93, 6.87, 3.7], [0.42, 3.38, 12.46], [1.6, 10.98, 9.81], [4.92, 4.8, 10.1], [3.84, 4.56, 13.35], [11.6, 10.71, 10.16], [8.8, 12.66, 10.94], [11.07, 12.17, 13.34], [7.89, 0.43, 5.57], [12.63, 3.98, 9.74], [4.68, 10.2, 1.22], [10.68, 4.04, 12.64], [0.26, 5.71, 6.9], [9.95, 11.14, 5.25], [5.21, 13.15, 2.56], [1.77, 9.16, 2.28], [5.1, 2.15, 4.61], [2.39, 5.95, 2.73], [2.49, 10.09, 12.37], [7.65, 11.68, 0.64], [4.44, 10.28, 7.96], [8.25, 8.1, 6.11]]}}, "density": {"method": "The volume that VASP's r²SCAN+rVV10 gave after the learned potential's quench.", "known_error": "It was about 4% under the measured density in 32 chalcogenide glasses and films.", "g_per_cm3": 2.52}, "thermal_conductivity": {"method": "Calculated by the harmonic theory of Allen and Feldman, in r²SCAN+rVV10 without spin, by our plane-wave PAW DFT code. That relaxed the cell's atoms again at its volume, to 0.003 eV/Å, and found its force constants by perturbation theory, at 420 eV and Γ. They were interpolated to 4×4×4 wavevectors, with the long-ranged forces of the Born charges. A mode's diffusivity sums its couplings to the others by the heat flux, and we gave that sum's delta function a Gaussian's standard deviation of 0.75 meV, which is four spacings of the lower half of the modes. The modes have Bose–Einstein statistics, and the structure is frozen at every temperature. Anharmonicity, the long free paths of sound waves, any electrons' heat and a film's interfaces are left out.", "known_error": "It usually reads low, and it failed its check on changes. For about 35 chalcogenide glasses and films at room temperature, it gave a median of about 0.75 of the measured value, and 0.6 to 1.15 for eight in ten. Most bulk selenides read about 0.7, as did Ge₂Sb₂Te₅, the best-measured film, while one laboratory's films and two Te-rich glasses mostly read high. It followed the changes among bulk Ge–Ga–Se glasses, but among like tellurides it did worse than assuming none. Other temperatures are unchecked, and many such glasses soften or crystallise below 600 K.", "at_300_k_w_per_m_k": 0.3, "along_x_y_and_z_at_300_k_w_per_m_k": [0.331, 0.24, 0.33], "by_temperature_w_per_m_k": {"100 K": 0.212, "150 K": 0.251, "200 K": 0.274, "250 K": 0.29, "300 K": 0.3, "400 K": 0.313, "500 K": 0.319, "600 K": 0.323}}, "dielectric_response": {"method": "Perturbation theory in r²SCAN+rVV10 by our DFT code, on one shifted k-point, with the ions' part from the harmonic modes at Γ. One soft mode can dominate that part in a cell.", "known_error": "These weren't checked against measurements, and defect levels in a quenched cell's gap can inflate them. In 99 chalcogenide cells the electronic constant was a median 6% above that of a method in VASP, and the static one 9%.", "electronic_dielectric_constant": 4.56, "static_dielectric_constant": 6.54, "mean_born_charges_e": {"Ag": 0.89, "S": -1.29, "Si": 2.57}}, "run_times": ["r²SCAN+rVV10 relaxation, perturbation theory with a field and Allen–Feldman sums in our DFT code (100 atoms): 573 s on 16 vCPUs (AMD EPYC)."]}